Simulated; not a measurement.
{"material": "monolayer WSSe (S side down) on Fe(110)", "family": "contacts to monolayer semiconductors", "design": {"channel": "S-down-WSSe", "contact": "Fe", "face": null}, "system": "monolayer WSSe (S side down) on Fe(110)", "channel": "WSSe (S side down)", "contact": "Fe", "contact_structure": "bcc", "contact_face": "(110)", "method": "One unstrained sheet on a slab of the contact, relaxed in r²SCAN+rVV10 by our DFT code, with 0.1 eV of Gaussian smearing, from a structure that the learned potential PET-MAD had chosen and relaxed. The free sheet's HSE06 band edges, with spin–orbit shifts from r²SCAN in VASP, are placed by the electrostatic potential at the sheet's innermost atoms. The values are the cells' weighted mean.", "check_against_measurements": {"summary": "Against published spectra of 18 monolayers on clean conductors (such as those of Bruix et al.), hole barriers were 0.20 eV off (root mean square, and 0.64 at worst), and the change from one channel to another 0.13 eV off, while three monolayer transistors' electron barriers (Xing et al. and Liu et al.) were 0.16 to 0.63 eV under the calculated ones. The change from one contact to another is much less sure: in those spectra it was 0.23 eV off, no better than predicting no change (0.20), and in devices, mostly of thicker flakes that were calculated as one sheet, it was 0.34 eV off against 0.42, a gain that rests on one laboratory's series, with only 5 of 14 large calculated changes measured at half their size or more. One more measured contact gave no result, as its relaxation didn't settle. A later comparison, with one spectrum each of MoSSe, WSSe, PtTe₂, phosphorene, arsenene and PbI₂ (such as that of Sakano et al.), was worse: their hole barriers were 0.38 eV off (0.73 for phosphorene), and a change of channel 0.41 eV, against 0.73 for predicting none. Beyond those, only the dichalcogenides of Mo and W, PtSe₂, InSe and GaSe were compared. The other properties, the metallic compounds and most of the other contacts weren't.", "properties": {"electron barrier": {"bar": "missed, with an error of 0.23 eV in a change of contact in spectra, against 0.20 for predicting no change, though it met the bar in devices and, over all the spectra, for a change of channel", "least_change_taken_as_resolved": "0.45 eV"}, "hole barrier": {"bar": "missed, with an error of 0.23 eV in a change of contact in spectra, against 0.20 for predicting no change, though it met the bar in devices and, over all the spectra, for a change of channel", "least_change_taken_as_resolved": "0.45 eV"}}, "failed": {"a barrier's change between two contacts, against spectra": "an error in a change of 0.23 eV, against a bar of 0.40 and 0.20 for predicting no change, though it beat that against devices"}}, "limits": "This is an ideal, clean and static contact to an undoped sheet, unlike a metal that is evaporated straight onto one. The free sheet's edges are moved rigidly, which leaves out the contact's screening of the gap and the mixing of their states. Barriers read from transistors can be far lower. Only pure Fe, Co and Ni have spin, and no charge density wave is looked for, though a contact's free top layer can relax into one. The sheet can shift one thin slab's work function by up to about 0.3 eV.", "notes": ["its edges are moved with the potential at its middle, so once carriers enter a band that lies on one side, the barriers can be off by about 0.3 eV"], "caution": "Some of these results are doubtful; see the notes after them.", "definitions": "The electron barrier is the sheet's conduction edge less the Fermi level, and the hole barrier the Fermi level less its valence edge. The spacing is between the two facing planes of atoms. The work of separation parts the two without letting either relax.", "free_sheet": {"structure": "Janus 2H", "lattice_A": [3.233, 3.233], "ionisation_energy_eV": 5.964, "electron_affinity_eV": 4.034}, "values": {"electron_barrier_eV": 0.641, "hole_barrier_eV": 1.289, "work_function_of_slab_underside_eV": 5.061, "vacuum_level_change_on_adding_sheet_eV": -1.105, "rigid_work_of_separation_J_per_m2": 1.346, "spacing_between_outer_planes_A": 2.169}, "cells": [{"contact_thickness": "5 planes", "contact_strains": [0.0002, -0.02], "area_A2": 45.26, "weight": 0.5, "values": {"electron_barrier_eV": 0.647, "hole_barrier_eV": 1.283, "work_function_of_slab_underside_eV": 5.063, "vacuum_level_change_on_adding_sheet_eV": -1.101, "rigid_work_of_separation_J_per_m2": 1.361, "spacing_between_outer_planes_A": 2.163}, "largest_force_eV_per_A": 0.018, "structure_from_learned_potential": {"cell_A": [[0.0, 5.6, 0.0], [-8.082, -2.8, 0.0], [0.0, 0.0, 26.765]], "symbols": ["W", "S", "Se", "W", "S", "Se", "W", "S", "Se", "W", "S", "Se", "W", "S", "Se", "Fe", "Fe", "Fe", "Fe", "Fe", "Fe", "Fe", "Fe", "Fe", "Fe", "Fe", "Fe", "Fe", "Fe", "Fe", "Fe", "Fe", "Fe", "Fe", "Fe", "Fe", "Fe", "Fe", "Fe", "Fe", "Fe", "Fe", "Fe", "Fe", "Fe", "Fe", "Fe", "Fe", "Fe", "Fe", "Fe", "Fe", "Fe", "Fe", "Fe"], "positions_A": [[-9.841, 2.841, 18.08], [-9.902, 4.664, 16.489], [-9.821, 4.715, 19.765], [-6.605, 2.838, 18.056], [-6.603, 4.689, 16.508], [-6.604, 4.726, 19.709], [-8.248, 5.646, 18.014], [-8.227, 7.558, 16.488], [-8.217, 7.491, 19.751], [-3.364, 2.837, 18.077], [-3.305, 4.672, 16.501], [-3.384, 4.712, 19.765], [-4.962, 5.646, 18.018], [-4.985, 7.556, 16.49], [-4.988, 7.493, 19.75], [-6.644, -1.265, 14.343], [-4.597, 0.073, 14.294], [-6.633, 1.316, 14.267], [-0.543, -0.172, 14.35], [-2.498, 1.464, 14.325], [-4.66, 2.634, 14.361], [-0.614, 2.922, 14.328], [-2.676, 4.259, 14.373], [-6.062, 2.8, 12.544], [-4.041, -1.4, 12.544], [-6.062, 0.0, 12.544], [-8.082, 1.4, 12.544], [-2.021, 0.0, 12.544], [-4.041, 1.4, 12.544], [0.0, 1.4, 12.544], [-2.021, 2.8, 12.544], [-6.062, 1.4, 10.625], [-4.041, 2.8, 10.625], [-6.062, -1.4, 10.625], [-8.082, 0.0, 10.625], [-2.021, 4.2, 10.625], [-4.041, 0.0, 10.625], [-8.082, 2.8, 10.625], [-2.021, 1.4, 10.625], [-6.062, 0.0, 8.76], [-4.041, 1.4, 8.76], [-6.062, 2.8, 8.76], [-8.082, -1.4, 8.76], [-2.021, 2.8, 8.76], [-4.041, -1.4, 8.76], [-8.082, 1.4, 8.76], [-2.021, 0.0, 8.76], [-6.062, -1.4, 7.0], [-4.041, 0.0, 7.0], [-6.062, 1.4, 7.0], [-8.082, -2.8, 7.0], [-2.021, 1.4, 7.0], [-4.041, 2.8, 7.0], [-8.082, 0.0, 7.0], [-2.021, 4.2, 7.0]]}, "structure_after_dft": {"cell_A": [[0.0, 5.6, 0.0], [-8.082, -2.8, 0.0], [0.0, 0.0, 26.765]], "symbols": ["W", "S", "Se", "W", "S", "Se", "W", "S", "Se", "W", "S", "Se", "W", "S", "Se", "Fe", "Fe", "Fe", "Fe", "Fe", "Fe", "Fe", "Fe", "Fe", "Fe", "Fe", "Fe", "Fe", "Fe", "Fe", "Fe", "Fe", "Fe", "Fe", "Fe", "Fe", "Fe", "Fe", "Fe", "Fe", "Fe", "Fe", "Fe", "Fe", "Fe", "Fe", "Fe", "Fe", "Fe", "Fe", "Fe", "Fe", "Fe", "Fe", "Fe"], "positions_A": [[-9.693, 2.338, 18.361], [-9.701, 4.191, 16.802], [-9.685, 4.211, 20.046], [-6.444, 2.338, 18.361], [-6.436, 4.19, 16.803], [-6.452, 4.211, 20.046], [-8.068, 5.137, 18.341], [-8.068, 7.021, 16.743], [-8.068, 7.0, 20.048], [-3.224, 2.344, 18.352], [-3.201, 4.211, 16.753], [-3.22, 4.206, 20.052], [-4.83, 5.144, 18.352], [-4.853, 7.012, 16.751], [-4.835, 7.006, 20.052], [-6.093, -1.405, 14.58], [-4.034, -0.004, 14.632], [-6.02, 1.406, 14.592], [0.004, -0.013, 14.584], [-1.979, 1.395, 14.58], [-4.039, 2.794, 14.632], [0.005, 2.811, 14.67], [-2.055, 4.205, 14.592], [-6.062, 2.8, 12.58], [-4.041, -1.4, 12.58], [-6.062, 0.0, 12.58], [-8.082, 1.4, 12.58], [-2.021, 0.0, 12.58], [-4.041, 1.4, 12.58], [0.0, 1.4, 12.58], [-2.021, 2.8, 12.58], [-6.062, 1.4, 10.545], [-4.041, 2.8, 10.545], [-6.062, -1.4, 10.545], [-8.082, 0.0, 10.545], [-2.021, 4.2, 10.545], [-4.041, 0.0, 10.545], [-8.082, 2.8, 10.545], [-2.021, 1.4, 10.545], [-6.062, 0.0, 8.514], [-4.041, 1.4, 8.514], [-6.062, 2.8, 8.514], [-8.082, -1.4, 8.514], [-2.021, 2.8, 8.514], [-4.041, -1.4, 8.514], [-8.082, 1.4, 8.514], [-2.021, 0.0, 8.514], [-6.062, -1.4, 6.5], [-4.041, 0.0, 6.5], [-6.062, 1.4, 6.5], [-8.082, -2.8, 6.5], [-2.021, 1.4, 6.5], [-4.041, 2.8, 6.5], [-8.082, 0.0, 6.5], [-2.021, 4.2, 6.5]]}}, {"contact_thickness": "6 planes", "contact_strains": [0.0002, -0.02], "area_A2": 45.26, "weight": 0.5, "values": {"electron_barrier_eV": 0.635, "hole_barrier_eV": 1.295, "work_function_of_slab_underside_eV": 5.059, "vacuum_level_change_on_adding_sheet_eV": -1.108, "rigid_work_of_separation_J_per_m2": 1.331, "spacing_between_outer_planes_A": 2.175}, "largest_force_eV_per_A": 0.015, "structure_from_learned_potential": {"cell_A": [[0.0, 5.6, 0.0], [-8.082, -2.8, 0.0], [0.0, 0.0, 28.625]], "symbols": ["W", "S", "Se", "W", "S", "Se", "W", "S", "Se", "W", "S", "Se", "W", "S", "Se", "Fe", "Fe", "Fe", "Fe", "Fe", "Fe", "Fe", "Fe", "Fe", "Fe", "Fe", "Fe", "Fe", "Fe", "Fe", "Fe", "Fe", "Fe", "Fe", "Fe", "Fe", "Fe", "Fe", "Fe", "Fe", "Fe", "Fe", "Fe", "Fe", "Fe", "Fe", "Fe", "Fe", "Fe", "Fe", "Fe", "Fe", "Fe", "Fe", "Fe", "Fe", "Fe", "Fe", "Fe", "Fe", "Fe", "Fe", "Fe"], "positions_A": [[-10.656, 2.837, 19.916], [-10.653, 4.688, 18.368], [-10.656, 4.725, 21.568], [-7.415, 2.837, 19.937], [-7.355, 4.671, 18.36], [-7.434, 4.712, 21.625], [-9.013, 5.646, 19.878], [-9.035, 7.555, 18.351], [-9.039, 7.492, 21.611], [-4.217, 2.845, 19.874], [-4.195, 4.758, 18.348], [-4.186, 4.69, 21.61], [-5.81, 5.64, 19.939], [-5.871, 7.464, 18.35], [-5.789, 7.514, 21.625], [-6.725, -1.344, 16.234], [-4.592, -0.173, 16.209], [-6.547, 1.468, 16.186], [-0.628, -0.17, 16.221], [-2.61, 1.537, 16.203], [-4.663, 2.925, 16.188], [-0.562, 2.872, 16.154], [-2.6, 4.112, 16.126], [-6.062, 2.8, 14.399], [-4.041, -1.4, 14.399], [-6.062, 0.0, 14.399], [-8.082, 1.4, 14.399], [-2.021, 0.0, 14.399], [-4.041, 1.4, 14.399], [0.0, 1.4, 14.399], [-2.021, 2.8, 14.399], [-6.062, 1.4, 12.49], [-4.041, 2.8, 12.49], [-6.062, -1.4, 12.49], [-8.082, 0.0, 12.49], [-2.021, 4.2, 12.49], [-4.041, 0.0, 12.49], [-8.082, 2.8, 12.49], [-2.021, 1.4, 12.49], [-6.062, 0.0, 10.632], [-4.041, 1.4, 10.632], [-6.062, 2.8, 10.632], [-8.082, -1.4, 10.632], [-2.021, 2.8, 10.632], [-4.041, -1.4, 10.632], [-8.082, 1.4, 10.632], [-2.021, 0.0, 10.632], [-6.062, -1.4, 8.763], [-4.041, 0.0, 8.763], [-6.062, 1.4, 8.763], [-8.082, -2.8, 8.763], [-2.021, 1.4, 8.763], [-4.041, 2.8, 8.763], [-8.082, 0.0, 8.763], [-2.021, 4.2, 8.763], [-6.062, 2.8, 7.0], [-4.041, -1.4, 7.0], [-6.062, 0.0, 7.0], [-8.082, 1.4, 7.0], [-2.021, 0.0, 7.0], [-4.041, 1.4, 7.0], [-8.082, -1.4, 7.0], [-2.021, 2.8, 7.0]]}, "structure_after_dft": {"cell_A": [[0.0, 5.6, 0.0], [-8.082, -2.8, 0.0], [0.0, 0.0, 28.625]], "symbols": ["W", "S", "Se", "W", "S", "Se", "W", "S", "Se", "W", "S", "Se", "W", "S", "Se", "Fe", "Fe", "Fe", "Fe", "Fe", "Fe", "Fe", "Fe", "Fe", "Fe", "Fe", "Fe", "Fe", "Fe", "Fe", "Fe", "Fe", "Fe", "Fe", "Fe", "Fe", "Fe", "Fe", "Fe", "Fe", "Fe", "Fe", "Fe", "Fe", "Fe", "Fe", "Fe", "Fe", "Fe", "Fe", "Fe", "Fe", "Fe", "Fe", "Fe", "Fe", "Fe", "Fe", "Fe", "Fe", "Fe", "Fe", "Fe"], "positions_A": [[-10.519, 2.31, 20.316], [-10.514, 4.165, 18.759], [-10.527, 4.182, 22.005], [-7.298, 2.316, 20.309], [-7.278, 4.184, 18.708], [-7.294, 4.179, 22.009], [-8.907, 5.116, 20.309], [-8.925, 6.983, 18.712], [-8.91, 6.979, 22.008], [-4.062, 2.309, 20.301], [-4.062, 4.19, 18.702], [-4.061, 4.174, 22.004], [-5.685, 5.111, 20.316], [-5.691, 6.965, 18.76], [-5.678, 6.982, 22.005], [-6.1, -1.4, 16.54], [-4.041, -0.012, 16.525], [-6.027, 1.392, 16.526], [-0.002, -0.005, 16.575], [-2.057, 1.392, 16.528], [-4.04, 2.81, 16.614], [0.004, 2.795, 16.573], [-1.978, 4.2, 16.541], [-6.062, 2.8, 14.518], [-4.041, -1.4, 14.518], [-6.062, 0.0, 14.518], [-8.082, 1.4, 14.518], [-2.021, 0.0, 14.518], [-4.041, 1.4, 14.518], [0.0, 1.4, 14.518], [-2.021, 2.8, 14.518], [-6.062, 1.4, 12.478], [-4.041, 2.8, 12.478], [-6.062, -1.4, 12.478], [-8.082, 0.0, 12.478], [-2.021, 4.2, 12.478], [-4.041, 0.0, 12.478], [-8.082, 2.8, 12.478], [-2.021, 1.4, 12.478], [-6.062, 0.0, 10.44], [-4.041, 1.4, 10.44], [-6.062, 2.8, 10.44], [-8.082, -1.4, 10.44], [-2.021, 2.8, 10.44], [-4.041, -1.4, 10.44], [-8.082, 1.4, 10.44], [-2.021, 0.0, 10.44], [-6.062, -1.4, 8.405], [-4.041, 0.0, 8.405], [-6.062, 1.4, 8.405], [-8.082, -2.8, 8.405], [-2.021, 1.4, 8.405], [-4.041, 2.8, 8.405], [-8.082, 0.0, 8.405], [-2.021, 4.2, 8.405], [-6.062, 2.8, 6.385], [-4.041, -1.4, 6.385], [-6.062, 0.0, 6.385], [-8.082, 1.4, 6.385], [-2.021, 0.0, 6.385], [-4.041, 1.4, 6.385], [-8.082, -1.4, 6.385], [-2.021, 2.8, 6.385]]}}], "notes_on_the_results": {"notes": ["the sheet is polar, so its ionisation energy and affinity are those of the side that faces the contact; on the free sheet's far side the vacuum level differs from that side's by −0.71 eV, in r²SCAN", "the sheet is chemically bound, by over 1 J/m², so mixed states may lie in its gap, and the barriers only say where the free sheet's edges would lie"]}, "run_times": ["starting structure from the learned potential PET-MAD, 2 runs (55 to 63 atoms): 29 to 60 s each on 16 vCPUs (AMD EPYC, Intel Xeon).", "r²SCAN+rVV10 relaxation in our DFT code, 2 runs (55 to 63 atoms): 1,527 to 2,050 s each on 60 vCPUs (Intel Xeon).", "r²SCAN+rVV10 single point in our DFT code, 2 runs (55 to 63 atoms): 662 to 786 s each on 60 vCPUs (Intel Xeon).", "r²SCAN+rVV10 single points on the whole and its two parts in our DFT code, 2 runs (55 to 63 atoms): 171 to 218 s each on 60 vCPUs (AMD EPYC)."]}